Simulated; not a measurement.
{"formula": "Fe2O3", "space_group": "R-3c", "property": "the elastic constants, and the bulk, shear and Young's moduli", "method": {"name": "small strains, starting from the crystal as relaxed in PBEsol", "program": "our DFT code", "run_in": "PBEsol", "as_run": ["Our DFT code strained the relaxed crystal, in PBEsol."], "in_general": "The cell is strained slightly along each independent direction, its atoms are relaxed, and the elastic constants are read from the stresses, in the ground state's own method and magnetic order. The moduli are Hill's means for a dense polycrystal at 0 K. They say how a perfect crystal gives at first, and nothing of when it yields or breaks. Our DFT code, VASP or ABINIT gives the forces and stresses, and our own scripts fit the constants to them. Outside our DFT code they also relax the atoms, and they correct VASP's stress for its cutoff."}, "notes": ["Our DFT code strained the relaxed crystal, in PBEsol."], "structure": {"cell": {"a": 4.92, "c": 13.645}, "sites": [["Fe", "12c", 0, 0, 0.1451], ["O", "18e", 0.3094, 0, 0.25]], "relaxed_in": "PBEsol", "starting_structure": "a measured one from the Crystallography Open Database"}, "values": {"bulk_modulus_in_GPa": 174, "shear_modulus_in_GPa": 75, "Young's_modulus_in_GPa": 198}, "notes_on_the_results": {"notes": ["Elastic constants in GPa (atoms relaxed under strains of about 1%, x along a and y in the plane of a and b): C₁₁ = 284, C₁₂ = 129, C₁₃ = 117, C₃₃ = 276, C₄₄ = 70.9, C₁₄ = 9.4.", "A polycrystal, by Hill's mean: bulk modulus 174 GPa, shear modulus 75.3 GPa, Young's modulus 198 GPa, Poisson's ratio 0.31."]}, "run_times": {"this_calculation": ["Our DFT code, PBEsol relaxation in a fixed cell for the elastic constants, 5 runs (10 atoms, 14×14×14 k-mesh, spin-polarised): from 18 s (1 step) to 11 min (5 steps) on 16 vCPUs, summing to 28 min."]}}